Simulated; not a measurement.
{"formula": "CaH4P2O8", "space_group": "P-1", "property": "electric field gradients and quadrupole couplings", "method": {"name": "r²SCAN", "program": "dft", "known_error": "In our tests on 74 crystals, 83 quadrupole couplings of various elements lay typically 10% from the measured ones, and within 25% four times in five, though small ones can be far off."}, "notes": ["The gradients are for atoms at rest. Vzz is the tensor's principal value of largest size. A coupling is the size of eQVzz/h, for the isotope's tabulated quadrupole moment Q (Stone, IAEA, INDC(NDS)-0833, 2021). A site's number counts its element's sites in the structure's order.", "Our tests had no ²H. Where water or a CH₃, NH₃ or NH₄ group turns, a measured coupling is an average, and can be far smaller.", "The remaining notes are on the crystal's structure and ground state.", "The gap in r²SCAN is typically 20 to 30% too narrow, by our tests."], "caution": "Some of these results are doubtful; see the notes after them.", "values": {"sites": {"Ca": {"Vzz_1e21_V_per_m2": -3.33, "asymmetry": 0.96, "isotope": "43Ca", "quadrupole_coupling_size_MHz": 3.29, "highest_NQR_line_MHz": 0.635}, "H1": {"Vzz_1e21_V_per_m2": 0.42, "asymmetry": 0.75, "isotope": "2H", "quadrupole_coupling_size_MHz": 0.029, "highest_NQR_line_MHz": 0.027}, "H2": {"Vzz_1e21_V_per_m2": 0.36, "asymmetry": 0.85, "isotope": "2H", "quadrupole_coupling_size_MHz": 0.025, "highest_NQR_line_MHz": 0.024}, "H3": {"Vzz_1e21_V_per_m2": 3.22, "asymmetry": 0.11, "isotope": "2H", "quadrupole_coupling_size_MHz": 0.222, "highest_NQR_line_MHz": 0.173}, "H4": {"Vzz_1e21_V_per_m2": 3.01, "asymmetry": 0.11, "isotope": "2H", "quadrupole_coupling_size_MHz": 0.208, "highest_NQR_line_MHz": 0.162}, "H5": {"Vzz_1e21_V_per_m2": 2.17, "asymmetry": 0.16, "isotope": "2H", "quadrupole_coupling_size_MHz": 0.15, "highest_NQR_line_MHz": 0.118}, "P1": {"Vzz_1e21_V_per_m2": 4.76, "asymmetry": 0.8}, "P2": {"Vzz_1e21_V_per_m2": -4.92, "asymmetry": 0.39}, "O1": {"Vzz_1e21_V_per_m2": 8.39, "asymmetry": 0.22, "Vzz_axis": "towards a neighbouring P", "isotope": "17O", "quadrupole_coupling_size_MHz": 5.2, "highest_NQR_line_MHz": 1.54}, "O2": {"Vzz_1e21_V_per_m2": 11.4, "asymmetry": 0.94, "Vzz_axis": "at 32° to the line to its nearest atom, an H", "isotope": "17O", "quadrupole_coupling_size_MHz": 7.07, "highest_NQR_line_MHz": 1.89}, "O3": {"Vzz_1e21_V_per_m2": 8.92, "asymmetry": 0.91, "Vzz_axis": "at 49° to the line to its nearest atom, an H", "isotope": "17O", "quadrupole_coupling_size_MHz": 5.52, "highest_NQR_line_MHz": 1.48}, "O4": {"Vzz_1e21_V_per_m2": 11.8, "asymmetry": 0.72, "Vzz_axis": "at 31° to the line to its nearest atom, an H", "isotope": "17O", "quadrupole_coupling_size_MHz": 7.31, "highest_NQR_line_MHz": 2.02}, "O5": {"Vzz_1e21_V_per_m2": 8.79, "asymmetry": 0.69, "Vzz_axis": "at 49° to the line to its nearest atom, an H", "isotope": "17O", "quadrupole_coupling_size_MHz": 5.44, "highest_NQR_line_MHz": 1.52}, "O6": {"Vzz_1e21_V_per_m2": -11.5, "asymmetry": 0.92, "Vzz_axis": "at 85° to the line to its nearest atom, an H", "isotope": "17O", "quadrupole_coupling_size_MHz": 7.11, "highest_NQR_line_MHz": 1.9}, "O7": {"Vzz_1e21_V_per_m2": 8.38, "asymmetry": 0.11, "Vzz_axis": "towards a neighbouring P", "isotope": "17O", "quadrupole_coupling_size_MHz": 5.18, "highest_NQR_line_MHz": 1.55}, "O8": {"Vzz_1e21_V_per_m2": 8.52, "asymmetry": 0.17, "Vzz_axis": "towards a neighbouring P", "isotope": "17O", "quadrupole_coupling_size_MHz": 5.27, "highest_NQR_line_MHz": 1.57}}}, "structure": {"cell": {"a": 5.539, "b": 8.034, "c": 8.008, "alpha": 102.4, "beta": 105.17, "gamma": 100.3}, "sites": [["Ca", "2i", 0.1976, 0.8483, 0.4728], ["H", "1a", 0, 0, 0], ["H", "1e", 0.5, 0.5, 0], ["H", "2i", 0.0979, 0.6847, 0.7991], ["H", "2i", 0.1406, 0.5342, 0.1856], ["H", "2i", 0.4564, 0.1625, 0.0477], ["P", "2i", 0.2261, 0.2057, 0.2842], ["P", "2i", 0.4298, 0.7418, 0.1597], ["O", "2i", 0.0718, 0.0809, 0.36], ["O", "2i", 0.0822, 0.3651, 0.2798], ["O", "2i", 0.1921, 0.1157, 0.0848], ["O", "2i", 0.151, 0.6515, 0.1627], ["O", "2i", 0.4128, 0.3945, 0.8518], ["O", "2i", 0.3758, 0.7966, 0.9789], ["O", "2i", 0.5051, 0.2833, 0.3886], ["O", "2i", 0.4712, 0.1013, 0.6792]], "relaxed_in": "r²SCAN", "starting_structure": "a calculated one from the Materials Project"}, "ground_state": {"method": "r²SCAN", "program": "dft", "energy_above_hull_meV_per_atom": 63, "magnetic_order": "none"}, "notes_on_the_results": {"notes": ["By Löwdin's projections, O2's p orbital along the axis of Vzz holds 1.47 electrons, and the two across it 1.79 each on average; O4's p orbital along the axis of Vzz holds 1.47 electrons, and the two across it 1.80 each on average; O6's p orbital along the axis of Vzz holds 1.87 electrons, and the two across it 1.59 each on average. These counts move charge from anions to cations, so they compare only between sites with like neighbours, and to about 0.03 electron. In our tests such counts followed large changes of a gradient, but not always those of about 10%.", "Where the asymmetry is near 1, Vzz's sign and axis say little.", "The remaining notes are on the crystal's structure and ground state.", "The crystal's relaxation moved far from the starting structure.", "The crystal lies 63 meV per atom above another structure of this formula, one from the Materials Project in space group P-1 too but with its atoms arranged differently."]}, "run_times": {"this_property": ["r²SCAN single point with electric field gradients (30 atoms, 140 k-points): 12 s on 16 vCPUs (AMD EPYC).", "r²SCAN single point (30 atoms, 140 k-points): 27 s on 16 vCPUs (AMD EPYC).", "Together these used 10 vCPU-minutes."]}}